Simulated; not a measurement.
{"formula": "NiIr2Zn", "space_group": "Cm", "property": "Bader charges", "method": {"name": "r²SCAN, with Bader's analysis of the density", "program": "our DFT code", "known_error": "In our tests on over 100 crystals, our DFT code's and VASP's mean charges of an element differed by 0.01 e in the median, and by about 0.3 e at most, in perchlorates, where our DFT code's match a calculation with all the electrons."}, "notes": ["A Bader charge is not an oxidation state: in a salt it's usually smaller, and in an alloy it also counts how the atoms share the space.", "Our own script averages the atoms' charges, and gives any maximum of the density on a bond between two like atoms of a non-metal or metalloid to those atoms.", "Electrons between the atoms, as in an electride, count as an atom's unless the density has a maximum there.", "The values leave out spin–orbit coupling."], "structure": {"cell": {"a": 8.796, "b": 2.724, "c": 4.471, "beta": 100.41}, "sites": [["Ni", "2a", 0, 0, 0], ["Ir", "2a", 0.2534, 0, 0.7219], ["Ir", "2a", 0.5068, 0, 0.5096], ["Zn", "2a", 0.7511, 0, 0.2146]], "relaxed_in": "r²SCAN", "starting_structure": "a calculated one from the Alexandria database"}, "values": {"mean_charges_e": {"Ni": 0.17, "Ir": -0.36, "Zn": 0.55}, "mean_basin_volumes_Å3": {"Ni": 10.6, "Ir": 16.0, "Zn": 10.1}}, "ground_state": {"method": "r²SCAN", "program": "our DFT code", "energy_above_hull_meV_per_atom": 44, "magnetic_order": "none"}, "run_times": {"this_property": ["Our DFT code, r²SCAN single point with Bader charges (4 atoms, 4,320 k-points): 33 s on 16 vCPUs (Intel Xeon)."]}}